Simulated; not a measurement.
{"formula": "Ag2Au6Ga", "space_group": "Immm", "property": "Mössbauer parameters", "of": {"nucleus": "197Au"}, "method": {"name": "r²SCAN", "program": "dft", "known_error": "Those of linear gold(I) were 11 to 38% too small, and those of square-planar gold(III) up to 1.9 mm/s off, most of all where the measured one is near zero."}, "notes": ["Spin–orbit coupling is left out, which can move the gradients at and beside Au. In our tests it moved some heavy elements' by next to nothing, and Bi's in Bi₂Se₃ by over half."], "caution": "Some of these results are doubtful; see the notes after them.", "structure": {"cell": {"a": 4.195, "b": 7.862, "c": 10.73}, "sites": [["Ag", "4i", 0, 0, 0.1372], ["Au", "4g", 0, 0.3052, 0], ["Au", "8l", 0, 0.2477, 0.3315], ["Ga", "2c", 0.5, 0.5, 0]], "relaxed_in": "r²SCAN", "starting_structure": "a calculated one from the Alexandria database"}, "values": {"sites": {"Au1": {"isomer_shift_mm_per_s": null, "quadrupole_splitting_mm_per_s": 0.74, "Vzz_1e21_V_per_m2": 6.57, "asymmetry": 0.63, "Vzz_axis": "along b"}, "Au2": {"isomer_shift_mm_per_s": null, "quadrupole_splitting_mm_per_s": 2.3, "Vzz_1e21_V_per_m2": 21.1, "asymmetry": 0.41, "Vzz_axis": "along b"}}}, "ground_state": {"method": "r²SCAN", "program": "dft", "energy_above_hull_meV_per_atom": 93, "magnetic_order": "none"}, "notes_on_the_results": {"notes": ["The parameters are for atoms at rest. Velocities are for the γ ray of 77.3 keV. The splitting has the sign of eQVzz, for the ground level's tabulated quadrupole moment Q of +547 mb (Stone, IAEA, INDC(NDS)-0833, 2021). A site's number counts its element's sites in the structure's order.", "At Au1 the isomer shift comes out as +1.66 mm/s.", "At Au1, a coarser mesh of k-points changes the quadrupole splitting by 0.06 mm/s.", "At Au2 the isomer shift comes out as +1.78 mm/s.", "By Löwdin's projections in the DFT code, Au1's d orbitals hold 9.69 electrons, and dxy + dx²−y² − (dxz + dyz)/2 − dz² is −0.01, with z along the axis of Vzz; Au2's d orbitals hold 9.74 electrons, and dxy + dx²−y² − (dxz + dyz)/2 − dz² is −0.03, with z along the axis of Vzz. These counts move charge from anions to cations, so they compare only between sites with like neighbours, and to about 0.03 electron. A positive imbalance makes Vzz more positive, but uneven p orbitals, which aren't counted, often outweigh it.", "The isomer shift is against a source in Pt, from the density at the nucleus by a straight line that is fitted to the measured shifts of 12 sites. It misses those by nearly a fifth of their range, so the shift isn't given as a value."]}, "run_times": {"this_property": ["r²SCAN single point with electric field gradients (9 atoms, 2,304 k-points): 33 s on 16 vCPUs (Intel Xeon).", "r²SCAN single point with electric field gradients on a coarser k-mesh as a check (9 atoms, 1,080 k-points): 93 s on 4 vCPUs (Intel Xeon).", "r²SCAN single point (9 atoms, 540 k-points): 73 s on 4 vCPUs (Intel Xeon).", "Together these used 20 vCPU-minutes."]}}